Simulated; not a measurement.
{"formula": "Bi13O20", "space_group": "I23", "property": "electric field gradients and quadrupole couplings", "method": {"name": "r²SCAN", "program": "dft", "known_error": "In our tests on 74 crystals, none a known magnet or with a U, 83 quadrupole couplings lay typically 10% from the measured ones, but small ones can be far off, and in four salts with nearly degenerate d orbitals Fe's Mössbauer splittings were mostly 1.6 to 3 times too large."}, "notes": ["The gradients are for atoms at rest. Vzz is the tensor's principal value of largest size. A coupling is the size of eQVzz/h, for the isotope's tabulated quadrupole moment Q (Stone, IAEA, INDC(NDS)-0833, 2021, and for Bi arXiv:2503.19488). A site's number counts its element's sites in the structure's order. The gradients are calculated with harder PAW data than usual, which can change the gradients at elements other than Bi by about a tenth.", "Spin–orbit coupling is left out, which can move the gradients at and beside Bi. In our tests it moved some heavy elements' by next to nothing, and Bi's in Bi₂Se₃ by over half.", "The gradients are those of the magnetic state, whose order, uneven filling of the orbitals or slight distortion can give a site a gradient or an asymmetry that the structure's symmetry forbids. Where it makes a site's atoms differ, the largest is given. An NQR line leaves out the hyperfine field of that order, which would split it.", "The remaining notes are on the crystal's structure and ground state.", "r²SCAN can choose the wrong magnetic order, or give one to a crystal that really has none."], "caution": "Some of these results are doubtful; see the notes after them.", "structure": {"cell": {"a": 10.322}, "sites": [["Bi", "2a", 0, 0, 0], ["Bi", "24f", 0.016, 0.1772, 0.6789], ["O", "8c", 0.1187, 0.1187, 0.1187], ["O", "8c", 0.3133, 0.3133, 0.3133], ["O", "24f", 0.0091, 0.3665, 0.2584]], "relaxed_in": "r²SCAN", "starting_structure": "a calculated one from the Materials Project"}, "values": {"sites": {"Bi1": {"Vzz_1e21_V_per_m2": 0.0}, "Bi2": {"Vzz_1e21_V_per_m2": -62.8, "asymmetry": 0.19, "Vzz_axis": "at 18° to its shortest bond (to O)", "isotope": "209Bi", "quadrupole_coupling_size_MHz": 641, "highest_NQR_line_MHz": 107}, "O1": {"Vzz_1e21_V_per_m2": 7.98, "asymmetry": 0.0, "isotope": "17O", "quadrupole_coupling_size_MHz": 4.94, "highest_NQR_line_MHz": 1.48}, "O2": {"Vzz_1e21_V_per_m2": -6.37, "asymmetry": 0.0, "isotope": "17O", "quadrupole_coupling_size_MHz": 3.94, "highest_NQR_line_MHz": 1.18}, "O3": {"Vzz_1e21_V_per_m2": 6.3, "asymmetry": 0.86, "isotope": "17O", "quadrupole_coupling_size_MHz": 3.9, "highest_NQR_line_MHz": 1.06}}}, "ground_state": {"method": "r²SCAN", "program": "dft", "energy_above_hull_meV_per_atom": 24, "magnetic_order": "ferromagnetic", "kind_of_order_is_decided_in_this_method": false}, "notes_on_the_results": {"notes": ["By Löwdin's projections, Bi2's p orbital along the axis of Vzz holds 0.68 electrons, and the two across it 0.53 each on average. These counts move charge from anions to cations, so they compare only between sites with like neighbours, and to about 0.03 electron. In our tests an imbalance of under 0.2 electron followed the gradient poorly.", "Where the asymmetry is near 1, Vzz's sign and axis say little.", "The remaining notes are on the crystal's structure and ground state.", "The magnetic order is undecided, since the lowest states are too close to rank with confidence.", "The gap depends on the order: in r²SCAN and on the same k-points, another state, with opposed spins and no net moment, has a gap that is 0.06 eV wider.", "Where a spin is spread over several atoms, as here, the gap in r²SCAN was typically about half of HSE06's in our tests."]}, "run_times": {"this_property": ["r²SCAN single point with electric field gradients (33 atoms, 108 k-points, spin-polarised, 800 eV cutoff): 2.4 min on 16 vCPUs (AMD EPYC).", "r²SCAN single point (33 atoms, 108 k-points, spin-polarised): 57 s on 16 vCPUs (AMD EPYC).", "Together these used 54 vCPU-minutes."]}}